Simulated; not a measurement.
{"formula": "KLuGe2O6", "space_group": "C2/c", "property": "spin–orbit splittings at the band edges", "method": {"name": "r²SCAN with spin–orbit coupling", "program": "dft", "known_error": "In our tests on 11 semiconductors with no atom heavier than tellurium, r²SCAN's split-off energies were typically 5% under the measured ones (in Carrier and Wei, arXiv:cond-mat/0403409), while its gaps are usually too narrow, and its spin splittings have had only one test against measurement (Sakano et al., arXiv:1205.3005)."}, "notes": ["The bands, and so the gap, were made self-consistent with spin–orbit coupling, with no atom moved.", "The crystal has an inversion, which with time reversal keeps every level twofold, so no band's spins are split.", "r²SCAN puts lutetium's filled 4f level too high, so it may form the valence top here or mix into it, where a real crystal's doesn't.", "The remaining notes are on the crystal's structure and ground state.", "The gap in r²SCAN is typically 20 to 30% too narrow, by our tests."], "structure": {"cell": {"a": 10.465, "b": 9.728, "c": 5.668, "beta": 104.29}, "sites": [["K", "4e", 0, 0.1836, 0.25], ["Lu", "4e", 0, 0.6063, 0.25], ["Ge", "8f", 0.2163, 0.0876, 0.7858], ["O", "8f", 0.1121, 0.429, 0.1327], ["O", "8f", 0.1518, 0.0151, 0.021], ["O", "8f", 0.1481, 0.2478, 0.7179]], "relaxed_in": "r²SCAN", "starting_structure": "a calculated one from the Open Quantum Materials Database"}, "values": {"r²SCAN_gap_without_the_coupling_eV": 4.08, "r²SCAN_gap_with_the_coupling_eV": 3.94, "valence_top_at": "Γ", "conduction_bottom_at": "Γ", "valence_spin_splitting_meV": 0, "valence_spin_splitting_coefficient_α_eV_Å": 0, "conduction_spin_splitting_meV": 0, "conduction_spin_splitting_coefficient_α_eV_Å": 0}, "ground_state": {"method": "r²SCAN", "program": "dft", "energy_above_hull_meV_per_atom": 0, "magnetic_order": "none"}, "notes_on_the_results": {"notes": ["Without the coupling, neither edge is a threefold level that lies clear of the other bands, so no split-off energy is given."]}, "run_times": {"this_property": ["r²SCAN+SOC single point with band energies (20 atoms, 36 k-points, with a search for the band edges over many further k-points): 21 s on 16 vCPUs (Intel Xeon)."]}}